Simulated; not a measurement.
{"formula": "Pt2Au", "space_group": "P-3m1", "property": "plasma frequency and Fermi velocity", "method": {"name": "r²SCAN", "program": "The DFT code and BoltzTraP2 26.3.1", "known_error": "In our tests on 28 metals, its plasma frequencies missed the measured ones by 13% in the median and were mostly too high, most of all in the magnets Fe and FeSn, at 1.7 and 2.6 times the measured."}, "notes": ["BoltzTraP2 interpolated the bands from 449 irreducible k-points. The sums over the Fermi surface are at 300 K, without spin–orbit coupling. The plasma frequency is Drude's, unscreened. All electrons are taken to have one mean free path λ, which isn't calculated. Correlations that make electrons heavier are left out."], "values": {"plasma_frequency_eV": 7.04, "rms_fermi_velocity_1e5_m_per_s": 4.97, "resistivity_times_mean_free_path_1e-16_ohm_m2": 5.9, "lowest_plasma_frequency_eV": 6.26, "highest_plasma_frequency_eV": 7.4, "resistivity_times_mean_free_path_along_best_axis_1e-16_ohm_m2": 5.2, "resistivity_times_mean_free_path_along_worst_axis_1e-16_ohm_m2": 8.09}, "structure": {"cell": {"a": 2.806, "c": 7.02}, "sites": [["Pt", "2d", "1/3", "2/3", 0.337], ["Au", "1a", 0, 0, 0]], "relaxed_in": "r²SCAN", "starting_structure": "a calculated one from the Alexandria database"}, "ground_state": {"method": "r²SCAN", "program": "dft", "energy_above_hull_meV_per_atom": 38, "magnetic_order": "none"}, "notes_on_the_results": {"notes": ["The plasma frequency is 7.40 eV in the ab plane and 6.26 along c, with a root mean square of 7.04. On their own k-mesh, these sums have 1.23 states per eV and atom at the Fermi level.", "The resistivity times λ is 5.20 × 10⁻¹⁶ Ω m² in the ab plane and 8.09 along c, with a harmonic mean of 5.90."]}, "run_times": {"this_property": ["r²SCAN single point with band energies, 3 runs (3 atoms, 1,125 k-points): from 8 s (bands at 204 k-points) to 13 s (bands at 320 k-points) on 4 vCPUs (AMD EPYC), summing to 32 s.", "BoltzTraP2, band interpolation and Boltzmann transport, 2 runs (3 atoms, 7 bands): 14 s (204 irreducible k-points) and 17 s (449 irreducible k-points) on 4 vCPUs (Intel Xeon).", "Together these used 4.2 vCPU-minutes."]}}